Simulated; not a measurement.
{"formula": "ZrNi2P2", "space_group": "P-3m1", "property": "plasma frequency and Fermi velocity", "method": {"name": "r²SCAN", "program": "The DFT code and BoltzTraP2 26.3.1", "known_error": "In our tests on 28 metals, its plasma frequencies missed the measured ones by 13% in the median and were mostly too high, most of all in the magnets Fe and FeSn, at 1.7 and 2.6 times the measured."}, "notes": ["BoltzTraP2 interpolated the bands from 3562 irreducible k-points. The sums over the Fermi surface are at 300 K, without spin–orbit coupling. The plasma frequency is Drude's, unscreened. All electrons are taken to have one mean free path λ, which isn't calculated. Correlations that make electrons heavier are left out.", "These are the figures of the magnetic order that is given, and can change much with that order."], "caution": "The crystal's structure or ground state is in some doubt; see the notes after the results.", "values": {"plasma_frequency_eV": 4.03, "rms_fermi_velocity_1e5_m_per_s": 4.04, "resistivity_times_mean_free_path_1e-16_ohm_m2": 14.2, "lowest_plasma_frequency_eV": 3.84, "highest_plasma_frequency_eV": 4.4, "resistivity_times_mean_free_path_along_best_axis_1e-16_ohm_m2": 12.7, "resistivity_times_mean_free_path_along_worst_axis_1e-16_ohm_m2": 15.1}, "structure": {"cell": {"a": 3.69, "c": 6.066}, "sites": [["Zr", "1a", 0, 0, 0], ["Ni", "2d", "1/3", "2/3", 0.3651], ["P", "2d", "1/3", "2/3", 0.7334]], "relaxed_in": "r²SCAN", "starting_structure": "a calculated one from the Alexandria database"}, "ground_state": {"method": "r²SCAN", "program": "dft", "energy_above_hull_meV_per_atom": 9, "magnetic_order": "antiferromagnetic"}, "notes_on_the_results": {"notes": ["The plasma frequency is 3.84 eV in the ab plane and 4.40 along c, with a root mean square of 4.03. On their own k-mesh, these sums have 0.54 states per eV and atom at the Fermi level.", "The resistivity times λ is 15.1 × 10⁻¹⁶ Ω m² in the ab plane and 12.7 along c, with a harmonic mean of 14.2.", "The remaining notes are on the crystal's structure and ground state.", "Only some starts reach its moments, and DFT often gives such a metal moments that the real one lacks, so this one's may not be real."]}, "run_times": {"this_property": ["r²SCAN single point with band energies, 15 runs (10 atoms, 768 k-points, spin-polarised): from 15 s (bands at 77 k-points) to 34 s (bands at 320 k-points) on 16 vCPUs (AMD EPYC), summing to 7.0 min.", "BoltzTraP2, band interpolation and Boltzmann transport, 4 runs (10 atoms, 12 bands): from 7 s (77 irreducible k-points) to 19 s (1,230 irreducible k-points) on 4 vCPUs (AMD EPYC), summing to 47 s.", "BoltzTraP2, band interpolation and Boltzmann transport (10 atoms, 12 bands, 3,562 irreducible k-points): 83 s on 32 vCPUs (AMD EPYC).", "Together these used 2.7 vCPU-hours."]}}